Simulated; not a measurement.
{"material": "amorphous Sc₀.₇Zr₀.₃O₁.₆₅ on 4H-SiC", "family": "amorphous insulators on GaN and silicon carbide", "design": {"channel": "4H-SiC", "host": "Sc", "guest": "Zr", "share": 0.3, "nitrogen": 0}, "what": "one periodic stack of amorphous Sc₀.₇Zr₀.₃O₁.₆₅ and 4H-SiC(0001), with two interfaces", "formula": "Sc26Zr11C120H24O73Si120", "method": "Quenched from the melt with the learned potential PET-MAD, and partly relaxed in r²SCAN with the channel's inner planes held. The barriers use this stack's line-up, HSE06 edges for the channel, and dielectric-dependent PBE0 edges for the vibrating glass. The channel is two mirrored halves, whose backs are capped with hydrogen and face each other across a gap.", "check_against_measurements": {"summary": "Barriers for holes were compared with 18 photoemission values from three groups, mostly of simple oxides on GaN. A change of insulator within one group's values was 0.63 eV off, against 1.03 eV for predicting no change, but among the metal oxides alone it was hardly better than predicting no change. Barriers for electrons failed the same check (1.6 eV off, no better than no change), and oxynitrides, the interface's own dipole and the other properties are unchecked.", "properties": {"barrier for holes": {"bar": "missed, with an error in a change of 0.63 eV, where 0.5 was allowed and predicting no change gives 1.03", "least_change_taken_as_resolved": "0.65 eV"}}, "failed": {"barrier for electrons": "an error in a change of 1.63 eV, against a bar of 0.50 and 1.60 for predicting no change"}}, "known_limit": "Against 12 measured cases on GaN and SiC, ten of this method's conduction edges were within about 0.8 eV, as often high as low. MgO's was about 3 eV too low, and that of an oxide of Al and Ti 1.5 eV too high. So a change in the barrier for electrons between insulators was no better than predicting none.", "caveats": ["By our own rule, a cell is partly crystallised if its cations' strongest Bragg peak is over half a perfect crystal's. Glassy ones have 0.15 to 0.4 of it, and some lie between.", "The hybrid's gaps of these glasses can miss those of real films by about 2 eV either way. Silica's is 9.9 eV against a measured 8.9 (Afanas'ev and Stesmans, 2000), and MgO's barriers on GaN are 2.3 eV for holes and 0.1 for electrons, against a measured 1.2 and 2.8 (Supardan and colleagues, 2019)."], "quench_ps": 13.8, "partly_crystallised": false, "strongest_bragg_peak_of_the_cations": 0.43, "barriers_ev": {"electrons": 0.171, "holes": 2.516}, "r2scan_gap_at_one_k_point_ev": 2.392, "largest_force_left_ev_angstrom": 0.067, "structure_from_learned_potential": {"lattice_angstrom": [[9.228, 5.328, 0.0], [-9.228, 5.328, 0.0], [0.0, 0.0, 43.655]], "sites_fractional": [["Si", 0.9985, 0.4984, 0.6273], ["Si", 0.1647, 0.8329, 0.6264], ["Si", 0.0024, 0.0003, 0.627], ["Si", 0.1674, 0.335, 0.6288], ["Si", 0.335, 0.6692, 0.6282], ["Si", 0.333, 0.1672, 0.6285], ["Si", 0.4966, 0.4987, 0.628], ["Si", 0.6677, 0.8339, 0.6283], ["Si", 0.5001, 0.0022, 0.6278], ["Si", 0.6664, 0.3311, 0.6285], ["Si", 0.8283, 0.664, 0.6291], ["Si", 0.8358, 0.1645, 0.6298], ["C", 0.1661, 0.6657, 0.6136], ["C", 0.3324, 0.0001, 0.6131], ["C", 0.1674, 0.1684, 0.6136], ["C", 0.3318, 0.5013, 0.6136], ["C", 0.5017, 0.8345, 0.6138], ["C", 0.5, 0.3329, 0.6139], ["C", 0.6653, 0.6671, 0.6137], ["C", 0.8338, 0.9994, 0.614], ["C", 0.6696, 0.1662, 0.6141], ["C", 0.833, 0.5005, 0.6138], ["C", 0.9968, 0.8309, 0.6135], ["C", 0.9986, 0.332, 0.614], ["Si", 0.1665, 0.6662, 0.5701], ["Si", 0.3333, 0.0004, 0.5701], ["Si", 0.167, 0.1673, 0.5704], ["Si", 0.3329, 0.5002, 0.5704], ["Si", 0.5005, 0.8333, 0.5704], ["Si", 0.4999, 0.333, 0.5706], ["Si", 0.6665, 0.6669, 0.5704], ["Si", 0.833, 1.0, 0.5704], ["Si", 0.6676, 0.1667, 0.5707], ["Si", 0.8332, 0.5002, 0.5704], ["Si", 0.9989, 0.8325, 0.5702], ["Si", 0.9992, 0.3327, 0.5705], ["C", 0.1667, 0.5, 0.5558], ["C", 0.3333, 0.8333, 0.5558], ["C", 0.1667, 1.0, 0.5558], ["C", 0.3333, 0.3333, 0.5558], ["C", 0.5, 0.6667, 0.5558], ["C", 0.5, 0.1667, 0.5558], ["C", 0.6667, 0.5, 0.5558], ["C", 0.8333, 0.8333, 0.5558], ["C", 0.6667, 1.0, 0.5558], ["C", 0.8333, 0.3333, 0.5558], ["C", 0.0, 0.6667, 0.5558], ["C", 0.0, 0.1667, 0.5558], ["Si", 0.1667, 0.5, 0.5124], ["Si", 0.3333, 0.8333, 0.5124], ["Si", 0.1667, 1.0, 0.5124], ["Si", 0.3333, 0.3333, 0.5124], ["Si", 0.5, 0.6667, 0.5124], ["Si", 0.5, 0.1667, 0.5124], ["Si", 0.6667, 0.5, 0.5124], ["Si", 0.8333, 0.8333, 0.5124], ["Si", 0.6667, 1.0, 0.5124], ["Si", 0.8333, 0.3333, 0.5124], ["Si", 0.0, 0.6667, 0.5124], ["Si", 0.0, 0.1667, 0.5124], ["C", 0.1667, 0.6667, 0.498], ["C", 0.3333, 0.0, 0.498], ["C", 0.1667, 0.1667, 0.498], ["C", 0.3333, 0.5, 0.498], ["C", 0.5, 0.8333, 0.498], ["C", 0.5, 0.3333, 0.498], ["C", 0.6667, 0.6667, 0.498], ["C", 0.8333, 0.0, 0.498], ["C", 0.6667, 0.1667, 0.498], ["C", 0.8333, 0.5, 0.498], ["C", 0.0, 0.8333, 0.498], ["C", 0.0, 0.3333, 0.498], ["Si", 0.1667, 0.6667, 0.4547], ["Si", 0.3333, 0.0, 0.4547], ["Si", 0.1667, 0.1667, 0.4547], ["Si", 0.3333, 0.5, 0.4547], ["Si", 0.5, 0.8333, 0.4547], ["Si", 0.5, 0.3333, 0.4547], ["Si", 0.6667, 0.6667, 0.4547], ["Si", 0.8333, 0.0, 0.4547], ["Si", 0.6667, 0.1667, 0.4547], ["Si", 0.8333, 0.5, 0.4547], ["Si", 0.0, 0.8333, 0.4547], ["Si", 0.0, 0.3333, 0.4547], ["C", 1.0, 0.5, 0.4404], ["C", 0.1667, 0.8333, 0.4404], ["C", 0.0, 0.0, 0.4404], ["C", 0.1667, 0.3333, 0.4404], ["C", 0.3333, 0.6667, 0.4404], ["C", 0.3333, 0.1667, 0.4404], ["C", 0.5, 0.5, 0.4404], ["C", 0.6667, 0.8333, 0.4404], ["C", 0.5, 1.0, 0.4404], ["C", 0.6667, 0.3333, 0.4404], ["C", 0.8333, 0.6667, 0.4404], ["C", 0.8333, 0.1667, 0.4404], ["Si", 1.0, 0.5, 0.397], ["Si", 0.1667, 0.8333, 0.397], ["Si", 0.0, 0.0, 0.397], ["Si", 0.1667, 0.3333, 0.397], ["Si", 0.3333, 0.6667, 0.397], ["Si", 0.3333, 0.1667, 0.397], ["Si", 0.5, 0.5, 0.397], ["Si", 0.6667, 0.8333, 0.397], ["Si", 0.5, 1.0, 0.397], ["Si", 0.6667, 0.3333, 0.397], ["Si", 0.8333, 0.6667, 0.397], ["Si", 0.8333, 0.1667, 0.397], ["C", 0.1667, 0.6667, 0.3826], ["C", 0.3333, 0.0, 0.3826], ["C", 0.1667, 0.1667, 0.3826], ["C", 0.3333, 0.5, 0.3826], ["C", 0.5, 0.8333, 0.3826], ["C", 0.5, 0.3333, 0.3826], ["C", 0.6667, 0.6667, 0.3826], ["C", 0.8333, 0.0, 0.3826], ["C", 0.6667, 0.1667, 0.3826], ["C", 0.8333, 0.5, 0.3826], ["C", 0.0, 0.8333, 0.3826], ["C", 0.0, 0.3333, 0.3826], ["H", 0.1667, 0.6667, 0.3581], ["H", 0.3333, 0.0, 0.3581], ["H", 0.1667, 0.1667, 0.3581], ["H", 0.3333, 0.5, 0.3581], ["H", 0.5, 0.8333, 0.3581], ["H", 0.5, 0.3333, 0.3581], ["H", 0.6667, 0.6667, 0.3581], ["H", 0.8333, 0.0, 0.3581], ["H", 0.6667, 0.1667, 0.3581], ["H", 0.8333, 0.5, 0.3581], ["H", 0.0, 0.8333, 0.3581], ["H", 0.0, 0.3333, 0.3581], ["Si", 0.9995, 0.4999, 0.002], ["Si", 0.1699, 0.8372, 0.0006], ["Si", 0.0019, 0.0025, 0.9984], ["Si", 0.1716, 0.3409, 0.9989], ["Si", 0.3383, 0.6703, 0.9995], ["Si", 0.3339, 0.1691, 0.9992], ["Si", 0.5024, 0.5029, 0.9994], ["Si", 0.6684, 0.8381, 0.9989], ["Si", 0.5044, 0.0075, 0.0012], ["Si", 0.6682, 0.3367, 0.9996], ["Si", 0.8382, 0.6689, 0.9999], ["Si", 0.8367, 0.1708, 0.9999], ["C", 0.1694, 0.6689, 0.0139], ["C", 0.3354, 0.0035, 0.0146], ["C", 0.168, 0.1708, 0.0132], ["C", 0.3372, 0.5041, 0.0142], ["C", 0.5023, 0.8377, 0.0143], ["C", 0.5012, 0.3355, 0.0138], ["C", 0.67, 0.6705, 0.0132], ["C", 0.8351, 0.0028, 0.0137], ["C", 0.6712, 0.1723, 0.0145], ["C", 0.8333, 0.5014, 0.0151], ["C", 0.0028, 0.8365, 0.0141], ["C", 0.0031, 0.3349, 0.0147], ["Si", 0.1675, 0.6672, 0.0576], ["Si", 0.3334, 0.0007, 0.0578], ["Si", 0.1668, 0.1675, 0.057], ["Si", 0.334, 0.5005, 0.0575], ["Si", 0.5005, 0.8339, 0.0575], ["Si", 0.5, 0.3337, 0.0573], ["Si", 0.6672, 0.6675, 0.0571], ["Si", 0.8336, 0.0004, 0.0572], ["Si", 0.6677, 0.1679, 0.0578], ["Si", 0.8328, 0.5, 0.058], ["Si", 0.0003, 0.834, 0.0575], ["Si", 0.0005, 0.333, 0.0578], ["C", 0.1667, 0.5, 0.072], ["C", 0.3333, 0.8333, 0.072], ["C", 0.1667, 1.0, 0.072], ["C", 0.3333, 0.3333, 0.072], ["C", 0.5, 0.6667, 0.072], ["C", 0.5, 0.1667, 0.072], ["C", 0.6667, 0.5, 0.072], ["C", 0.8333, 0.8333, 0.072], ["C", 0.6667, 1.0, 0.072], ["C", 0.8333, 0.3333, 0.072], ["C", 0.0, 0.6667, 0.072], ["C", 0.0, 0.1667, 0.072], ["Si", 0.1667, 0.5, 0.1154], ["Si", 0.3333, 0.8333, 0.1154], ["Si", 0.1667, 1.0, 0.1154], ["Si", 0.3333, 0.3333, 0.1154], ["Si", 0.5, 0.6667, 0.1154], ["Si", 0.5, 0.1667, 0.1154], ["Si", 0.6667, 0.5, 0.1154], ["Si", 0.8333, 0.8333, 0.1154], ["Si", 0.6667, 1.0, 0.1154], ["Si", 0.8333, 0.3333, 0.1154], ["Si", 0.0, 0.6667, 0.1154], ["Si", 0.0, 0.1667, 0.1154], ["C", 0.1667, 0.6667, 0.1298], ["C", 0.3333, 0.0, 0.1298], ["C", 0.1667, 0.1667, 0.1298], ["C", 0.3333, 0.5, 0.1298], ["C", 0.5, 0.8333, 0.1298], ["C", 0.5, 0.3333, 0.1298], ["C", 0.6667, 0.6667, 0.1298], ["C", 0.8333, 0.0, 0.1298], ["C", 0.6667, 0.1667, 0.1298], ["C", 0.8333, 0.5, 0.1298], ["C", 0.0, 0.8333, 0.1298], ["C", 0.0, 0.3333, 0.1298], ["Si", 0.1667, 0.6667, 0.173], ["Si", 0.3333, 0.0, 0.173], ["Si", 0.1667, 0.1667, 0.173], ["Si", 0.3333, 0.5, 0.173], ["Si", 0.5, 0.8333, 0.173], ["Si", 0.5, 0.3333, 0.173], ["Si", 0.6667, 0.6667, 0.173], ["Si", 0.8333, 0.0, 0.173], ["Si", 0.6667, 0.1667, 0.173], ["Si", 0.8333, 0.5, 0.173], ["Si", 0.0, 0.8333, 0.173], ["Si", 0.0, 0.3333, 0.173], ["C", 1.0, 0.5, 0.1873], ["C", 0.1667, 0.8333, 0.1873], ["C", 0.0, 0.0, 0.1873], ["C", 0.1667, 0.3333, 0.1873], ["C", 0.3333, 0.6667, 0.1873], ["C", 0.3333, 0.1667, 0.1873], ["C", 0.5, 0.5, 0.1873], ["C", 0.6667, 0.8333, 0.1873], ["C", 0.5, 1.0, 0.1873], ["C", 0.6667, 0.3333, 0.1873], ["C", 0.8333, 0.6667, 0.1873], ["C", 0.8333, 0.1667, 0.1873], ["Si", 1.0, 0.5, 0.2307], ["Si", 0.1667, 0.8333, 0.2307], ["Si", 0.0, 0.0, 0.2307], ["Si", 0.1667, 0.3333, 0.2307], ["Si", 0.3333, 0.6667, 0.2307], ["Si", 0.3333, 0.1667, 0.2307], ["Si", 0.5, 0.5, 0.2307], ["Si", 0.6667, 0.8333, 0.2307], ["Si", 0.5, 1.0, 0.2307], ["Si", 0.6667, 0.3333, 0.2307], ["Si", 0.8333, 0.6667, 0.2307], ["Si", 0.8333, 0.1667, 0.2307], ["C", 0.1667, 0.6667, 0.2452], ["C", 0.3333, 0.0, 0.2452], ["C", 0.1667, 0.1667, 0.2452], ["C", 0.3333, 0.5, 0.2452], ["C", 0.5, 0.8333, 0.2452], ["C", 0.5, 0.3333, 0.2452], ["C", 0.6667, 0.6667, 0.2452], ["C", 0.8333, 0.0, 0.2452], ["C", 0.6667, 0.1667, 0.2452], ["C", 0.8333, 0.5, 0.2452], ["C", 0.0, 0.8333, 0.2452], ["C", 0.0, 0.3333, 0.2452], ["H", 0.1667, 0.6667, 0.2697], ["H", 0.3333, 0.0, 0.2697], ["H", 0.1667, 0.1667, 0.2697], ["H", 0.3333, 0.5, 0.2697], ["H", 0.5, 0.8333, 0.2697], ["H", 0.5, 0.3333, 0.2697], ["H", 0.6667, 0.6667, 0.2697], ["H", 0.8333, 0.0, 0.2697], ["H", 0.6667, 0.1667, 0.2697], ["H", 0.8333, 0.5, 0.2697], ["H", 0.0, 0.8333, 0.2697], ["H", 0.0, 0.3333, 0.2697], ["O", 0.3247, 0.7847, 0.8348], ["Zr", 0.535, 0.9842, 0.8132], ["Zr", 0.6356, 0.1896, 0.9257], ["Sc", 0.0249, 0.6564, 0.9361], ["Sc", 0.7739, 0.1758, 0.7495], ["Sc", 0.4994, 0.8628, 0.9363], ["O", 0.996, 0.9969, 0.9613], ["Sc", 0.3224, 0.9181, 0.7561], ["O", 0.1696, 0.8375, 0.9624], ["O", 0.9081, 0.3337, 0.7816], ["O", 0.3342, 0.1079, 0.737], ["Sc", 0.8086, 0.48, 0.693], ["Zr", 0.25, 0.0075, 0.9286], ["O", 0.6699, 0.0121, 0.9132], ["O", 0.8561, 0.157, 0.668], ["O", 0.004, 0.9944, 0.6646], ["O", 0.518, 0.3648, 0.7897], ["O", 0.319, 0.8575, 0.713], ["O", 0.1519, 0.1218, 0.789], ["O", 0.1779, 0.3659, 0.9613], ["Sc", 0.6779, 0.6237, 0.8123], ["O", 0.5051, 0.5039, 0.9616], ["O", 0.61, 0.356, 0.9004], ["O", 0.6581, 0.4916, 0.7203], ["O", 0.1197, 0.7574, 0.7711], ["O", 0.8704, 0.3631, 0.723], ["O", 0.5, 0.0027, 0.6648], ["O", 0.1523, 0.8047, 0.9034], ["O", 0.4508, 0.8439, 0.7746], ["O", 0.3241, 0.1564, 0.6657], ["Sc", 0.5048, 0.8641, 0.6925], ["O", 0.4906, 0.5033, 0.6648], ["O", 0.0554, 0.9587, 0.723], ["Sc", 0.147, 0.2078, 0.8772], ["O", 0.8468, 0.6566, 0.9624], ["O", 0.9999, 0.4978, 0.6662], ["Sc", 0.1637, 0.1574, 0.7446], ["O", 0.5157, 0.639, 0.7839], ["O", 0.5565, 0.1745, 0.826], ["O", 0.3548, 0.6773, 0.9619], ["O", 0.6649, 0.8495, 0.9611], ["O", 0.4245, 0.7243, 0.8991], ["O", 0.995, 0.1846, 0.9079], ["Sc", 0.1667, 0.6745, 0.691], ["O", 0.0852, 0.9287, 0.8358], ["Zr", 0.0095, 0.5248, 0.7563], ["Zr", 0.9807, 0.8192, 0.8769], ["O", 0.1565, 0.8273, 0.6642], ["O", 0.8052, 0.7898, 0.8435], ["Zr", 0.6458, 0.8312, 0.7591], ["O", 0.682, 0.9868, 0.7231], ["O", 0.8674, 0.6222, 0.9039], ["O", 0.5751, 0.5936, 0.9048], ["O", 0.1609, 0.5234, 0.7237], ["O", 0.5154, 0.6014, 0.8447], ["O", 0.1263, 0.0263, 0.8957], ["Sc", 0.9485, 0.9784, 0.8145], ["O", 0.7774, 0.8017, 0.7242], ["O", 0.6724, 0.8378, 0.6676], ["Sc", 0.8479, 0.0019, 0.9325], ["O", 0.1271, 0.5421, 0.9127], ["Zr", 0.0085, 0.3464, 0.9321], ["Sc", 0.3663, 0.6306, 0.818], ["O", 0.8337, 0.3307, 0.9077], ["Sc", 0.4935, 0.424, 0.8728], ["Sc", 0.0181, 0.3337, 0.6937], ["Zr", 0.0321, 0.3563, 0.8212], ["Sc", 0.2201, 0.6749, 0.8771], ["Sc", 0.6767, 0.5217, 0.9336], ["O", 0.5133, 0.0231, 0.9637], ["O", 0.33, 0.2534, 0.849], ["Sc", 0.2362, 0.9983, 0.6935], ["O", 0.9907, 0.4924, 0.9646], ["O", 0.9834, 0.1705, 0.7258], ["Sc", 0.5128, 0.318, 0.7436], ["O", 0.8656, 0.3599, 0.8386], ["O", 0.3341, 0.3599, 0.7409], ["O", 0.011, 0.1711, 0.8375], ["O", 0.8083, 0.6498, 0.6668], ["O", 0.3068, 0.373, 0.8992], ["O", 0.9873, 0.6463, 0.7195], ["O", 0.0282, 0.6628, 0.8532], ["Sc", 0.373, 0.5311, 0.9295], ["O", 0.827, 0.863, 0.8989], ["O", 0.1959, 0.4988, 0.8478], ["Zr", 0.6347, 0.7814, 0.8754], ["Sc", 0.6257, 0.6321, 0.6941], ["O", 0.1919, 0.5162, 0.7866], ["Sc", 0.9221, 0.7572, 0.7471], ["Zr", 0.3622, 0.1855, 0.8104], ["O", 0.8434, 0.5555, 0.7784], ["Sc", 0.3361, 0.5398, 0.7483], ["O", 0.7243, 0.02, 0.7862], ["O", 0.6772, 0.3313, 0.6653], ["O", 0.6647, 0.3383, 0.9615], ["Zr", 0.8755, 0.989, 0.6978], ["O", 0.6176, 0.2108, 0.7628], ["O", 0.6855, 0.4759, 0.8407], ["Sc", 0.8168, 0.4562, 0.8728], ["O", 0.3376, 0.688, 0.666], ["O", 0.8205, 0.8162, 0.7826], ["O", 0.162, 0.3397, 0.6659], ["O", 0.3294, 0.9848, 0.8004], ["Sc", 0.1494, 0.7958, 0.8176], ["O", 0.4967, 0.694, 0.7228], ["O", 0.3271, 0.157, 0.962], ["Sc", 0.7186, 0.3548, 0.8028], ["O", 0.4324, 0.0505, 0.9097], ["O", 0.843, 0.1795, 0.9616], ["O", 0.6085, 0.9031, 0.8442]]}, "structure_after_r2scan": {"lattice_angstrom": [[9.228, 5.328, 0.0], [-9.228, 5.328, 0.0], [0.0, 0.0, 43.655]], "sites_fractional": [["Si", 0.9965, 0.4956, 0.6271], ["Si", 0.1628, 0.8302, 0.6263], ["Si", 0.0008, 0.9976, 0.6271], ["Si", 0.1664, 0.3327, 0.6286], ["Si", 0.3331, 0.6665, 0.628], ["Si", 0.3314, 0.1641, 0.6285], ["Si", 0.4948, 0.4957, 0.6277], ["Si", 0.6659, 0.8308, 0.6281], ["Si", 0.4993, 0.9999, 0.6277], ["Si", 0.6643, 0.3282, 0.6283], ["Si", 0.8266, 0.6612, 0.6289], ["Si", 0.8342, 0.1617, 0.6294], ["C", 0.1645, 0.6633, 0.6135], ["C", 0.3313, 0.9976, 0.6133], ["C", 0.166, 0.1659, 0.6137], ["C", 0.3307, 0.4992, 0.6135], ["C", 0.5003, 0.8322, 0.6138], ["C", 0.4982, 0.3301, 0.6139], ["C", 0.6637, 0.6643, 0.6137], ["C", 0.8325, 0.9966, 0.6139], ["C", 0.6682, 0.164, 0.614], ["C", 0.8313, 0.4979, 0.6138], ["C", 0.9953, 0.8286, 0.6135], ["C", 0.9976, 0.3299, 0.6139], ["Si", 0.1663, 0.6657, 0.5701], ["Si", 0.3331, 0.9999, 0.5702], ["Si", 0.1668, 0.1668, 0.5704], ["Si", 0.3326, 0.4999, 0.5703], ["Si", 0.5002, 0.8329, 0.5703], ["Si", 0.4995, 0.3325, 0.5705], ["Si", 0.6663, 0.6664, 0.5704], ["Si", 0.8328, 0.9994, 0.5703], ["Si", 0.6674, 0.1663, 0.5706], ["Si", 0.8329, 0.4998, 0.5704], ["Si", 0.9986, 0.8321, 0.5701], ["Si", 0.9991, 0.3324, 0.5704], ["C", 0.1667, 0.5, 0.5558], ["C", 0.3333, 0.8333, 0.5558], ["C", 0.1667, 1.0, 0.5558], ["C", 0.3333, 0.3333, 0.5558], ["C", 0.5, 0.6667, 0.5558], ["C", 0.5, 0.1667, 0.5558], ["C", 0.6667, 0.5, 0.5558], ["C", 0.8333, 0.8333, 0.5558], ["C", 0.6667, 1.0, 0.5558], ["C", 0.8333, 0.3333, 0.5558], ["C", 0.0, 0.6667, 0.5558], ["C", 0.0, 0.1667, 0.5558], ["Si", 0.1667, 0.5, 0.5124], ["Si", 0.3333, 0.8333, 0.5124], ["Si", 0.1667, 1.0, 0.5124], ["Si", 0.3333, 0.3333, 0.5124], ["Si", 0.5, 0.6667, 0.5124], ["Si", 0.5, 0.1667, 0.5124], ["Si", 0.6667, 0.5, 0.5124], ["Si", 0.8333, 0.8333, 0.5124], ["Si", 0.6667, 1.0, 0.5124], ["Si", 0.8333, 0.3333, 0.5124], ["Si", 0.0, 0.6667, 0.5124], ["Si", 0.0, 0.1667, 0.5124], ["C", 0.1667, 0.6667, 0.498], ["C", 0.3333, 0.0, 0.498], ["C", 0.1667, 0.1667, 0.498], ["C", 0.3333, 0.5, 0.498], ["C", 0.5, 0.8333, 0.498], ["C", 0.5, 0.3333, 0.498], ["C", 0.6667, 0.6667, 0.498], ["C", 0.8333, 0.0, 0.498], ["C", 0.6667, 0.1667, 0.498], ["C", 0.8333, 0.5, 0.498], ["C", 0.0, 0.8333, 0.498], ["C", 0.0, 0.3333, 0.498], ["Si", 0.1667, 0.6667, 0.4547], ["Si", 0.3333, 0.0, 0.4547], ["Si", 0.1667, 0.1667, 0.4547], ["Si", 0.3333, 0.5, 0.4547], ["Si", 0.5, 0.8333, 0.4547], ["Si", 0.5, 0.3333, 0.4547], ["Si", 0.6667, 0.6667, 0.4547], ["Si", 0.8333, 0.0, 0.4547], ["Si", 0.6667, 0.1667, 0.4547], ["Si", 0.8333, 0.5, 0.4547], ["Si", 0.0, 0.8333, 0.4547], ["Si", 0.0, 0.3333, 0.4547], ["C", 1.0, 0.5, 0.4404], ["C", 0.1667, 0.8333, 0.4404], ["C", 0.0, 0.0, 0.4404], ["C", 0.1667, 0.3333, 0.4404], ["C", 0.3333, 0.6667, 0.4404], ["C", 0.3333, 0.1667, 0.4404], ["C", 0.5, 0.5, 0.4404], ["C", 0.6667, 0.8333, 0.4404], ["C", 0.5, 1.0, 0.4404], ["C", 0.6667, 0.3333, 0.4404], ["C", 0.8333, 0.6667, 0.4404], ["C", 0.8333, 0.1667, 0.4404], ["Si", 1.0, 0.5, 0.397], ["Si", 0.1667, 0.8333, 0.397], ["Si", 0.0, 0.0, 0.397], ["Si", 0.1667, 0.3333, 0.397], ["Si", 0.3333, 0.6667, 0.397], ["Si", 0.3333, 0.1667, 0.397], ["Si", 0.5, 0.5, 0.397], ["Si", 0.6667, 0.8333, 0.397], ["Si", 0.5, 1.0, 0.397], ["Si", 0.6667, 0.3333, 0.397], ["Si", 0.8333, 0.6667, 0.397], ["Si", 0.8333, 0.1667, 0.397], ["C", 0.1667, 0.6667, 0.3826], ["C", 0.3333, 0.0, 0.3826], ["C", 0.1667, 0.1667, 0.3826], ["C", 0.3333, 0.5, 0.3826], ["C", 0.5, 0.8333, 0.3826], ["C", 0.5, 0.3333, 0.3826], ["C", 0.6667, 0.6667, 0.3826], ["C", 0.8333, 0.0, 0.3826], ["C", 0.6667, 0.1667, 0.3826], ["C", 0.8333, 0.5, 0.3826], ["C", 0.0, 0.8333, 0.3826], ["C", 0.0, 0.3333, 0.3826], ["H", 0.1667, 0.6667, 0.3581], ["H", 0.3333, 0.0, 0.3581], ["H", 0.1667, 0.1667, 0.3581], ["H", 0.3333, 0.5, 0.3581], ["H", 0.5, 0.8333, 0.3581], ["H", 0.5, 0.3333, 0.3581], ["H", 0.6667, 0.6667, 0.3581], ["H", 0.8333, 0.0, 0.3581], ["H", 0.6667, 0.1667, 0.3581], ["H", 0.8333, 0.5, 0.3581], ["H", 0.0, 0.8333, 0.3581], ["H", 0.0, 0.3333, 0.3581], ["Si", 0.9983, 0.4992, 0.002], ["Si", 0.1689, 0.8362, 0.0007], ["Si", 0.0014, 0.0014, 0.9984], ["Si", 0.1704, 0.3396, 0.9988], ["Si", 0.3366, 0.6687, 0.9997], ["Si", 0.3329, 0.1679, 0.9992], ["Si", 0.5014, 0.5014, 0.9997], ["Si", 0.6674, 0.8365, 0.999], ["Si", 0.5033, 0.0063, 0.0011], ["Si", 0.6672, 0.3354, 0.9997], ["Si", 0.8371, 0.6678, 1.0], ["Si", 0.8353, 0.1694, 1.0], ["C", 0.1684, 0.668, 0.0139], ["C", 0.3346, 0.0025, 0.0145], ["C", 0.1673, 0.17, 0.0131], ["C", 0.3362, 0.5027, 0.0142], ["C", 0.5014, 0.8366, 0.0142], ["C", 0.5003, 0.3343, 0.0137], ["C", 0.6691, 0.6694, 0.0132], ["C", 0.8346, 0.0018, 0.0135], ["C", 0.67, 0.1711, 0.0144], ["C", 0.8325, 0.5004, 0.0151], ["C", 0.002, 0.8356, 0.0141], ["C", 0.0021, 0.3341, 0.0145], ["Si", 0.1672, 0.667, 0.0576], ["Si", 0.3332, 0.0003, 0.0577], ["Si", 0.1665, 0.1674, 0.0569], ["Si", 0.3337, 0.5002, 0.0575], ["Si", 0.5002, 0.8337, 0.0575], ["Si", 0.4998, 0.3333, 0.0573], ["Si", 0.6671, 0.6673, 0.0571], ["Si", 0.8336, 0.0002, 0.0572], ["Si", 0.6676, 0.1677, 0.0577], ["Si", 0.8325, 0.4997, 0.0579], ["Si", 0.0001, 0.8338, 0.0574], ["Si", 0.0003, 0.3328, 0.0577], ["C", 0.1667, 0.5, 0.072], ["C", 0.3333, 0.8333, 0.072], ["C", 0.1667, 1.0, 0.072], ["C", 0.3333, 0.3333, 0.072], ["C", 0.5, 0.6667, 0.072], ["C", 0.5, 0.1667, 0.072], ["C", 0.6667, 0.5, 0.072], ["C", 0.8333, 0.8333, 0.072], ["C", 0.6667, 1.0, 0.072], ["C", 0.8333, 0.3333, 0.072], ["C", 0.0, 0.6667, 0.072], ["C", 0.0, 0.1667, 0.072], ["Si", 0.1667, 0.5, 0.1154], ["Si", 0.3333, 0.8333, 0.1154], ["Si", 0.1667, 1.0, 0.1154], ["Si", 0.3333, 0.3333, 0.1154], ["Si", 0.5, 0.6667, 0.1154], ["Si", 0.5, 0.1667, 0.1154], ["Si", 0.6667, 0.5, 0.1154], ["Si", 0.8333, 0.8333, 0.1154], ["Si", 0.6667, 1.0, 0.1154], ["Si", 0.8333, 0.3333, 0.1154], ["Si", 0.0, 0.6667, 0.1154], ["Si", 0.0, 0.1667, 0.1154], ["C", 0.1667, 0.6667, 0.1298], ["C", 0.3333, 0.0, 0.1298], ["C", 0.1667, 0.1667, 0.1298], ["C", 0.3333, 0.5, 0.1298], ["C", 0.5, 0.8333, 0.1298], ["C", 0.5, 0.3333, 0.1298], ["C", 0.6667, 0.6667, 0.1298], ["C", 0.8333, 0.0, 0.1298], ["C", 0.6667, 0.1667, 0.1298], ["C", 0.8333, 0.5, 0.1298], ["C", 0.0, 0.8333, 0.1298], ["C", 0.0, 0.3333, 0.1298], ["Si", 0.1667, 0.6667, 0.173], ["Si", 0.3333, 0.0, 0.173], ["Si", 0.1667, 0.1667, 0.173], ["Si", 0.3333, 0.5, 0.173], ["Si", 0.5, 0.8333, 0.173], ["Si", 0.5, 0.3333, 0.173], ["Si", 0.6667, 0.6667, 0.173], ["Si", 0.8333, 0.0, 0.173], ["Si", 0.6667, 0.1667, 0.173], ["Si", 0.8333, 0.5, 0.173], ["Si", 0.0, 0.8333, 0.173], ["Si", 0.0, 0.3333, 0.173], ["C", 1.0, 0.5, 0.1873], ["C", 0.1667, 0.8333, 0.1873], ["C", 0.0, 0.0, 0.1873], ["C", 0.1667, 0.3333, 0.1873], ["C", 0.3333, 0.6667, 0.1873], ["C", 0.3333, 0.1667, 0.1873], ["C", 0.5, 0.5, 0.1873], ["C", 0.6667, 0.8333, 0.1873], ["C", 0.5, 1.0, 0.1873], ["C", 0.6667, 0.3333, 0.1873], ["C", 0.8333, 0.6667, 0.1873], ["C", 0.8333, 0.1667, 0.1873], ["Si", 1.0, 0.5, 0.2307], ["Si", 0.1667, 0.8333, 0.2307], ["Si", 0.0, 0.0, 0.2307], ["Si", 0.1667, 0.3333, 0.2307], ["Si", 0.3333, 0.6667, 0.2307], ["Si", 0.3333, 0.1667, 0.2307], ["Si", 0.5, 0.5, 0.2307], ["Si", 0.6667, 0.8333, 0.2307], ["Si", 0.5, 1.0, 0.2307], ["Si", 0.6667, 0.3333, 0.2307], ["Si", 0.8333, 0.6667, 0.2307], ["Si", 0.8333, 0.1667, 0.2307], ["C", 0.1667, 0.6667, 0.2452], ["C", 0.3333, 0.0, 0.2452], ["C", 0.1667, 0.1667, 0.2452], ["C", 0.3333, 0.5, 0.2452], ["C", 0.5, 0.8333, 0.2452], ["C", 0.5, 0.3333, 0.2452], ["C", 0.6667, 0.6667, 0.2452], ["C", 0.8333, 0.0, 0.2452], ["C", 0.6667, 0.1667, 0.2452], ["C", 0.8333, 0.5, 0.2452], ["C", 0.0, 0.8333, 0.2452], ["C", 0.0, 0.3333, 0.2452], ["H", 0.1667, 0.6667, 0.2697], ["H", 0.3333, 0.0, 0.2697], ["H", 0.1667, 0.1667, 0.2697], ["H", 0.3333, 0.5, 0.2697], ["H", 0.5, 0.8333, 0.2697], ["H", 0.5, 0.3333, 0.2697], ["H", 0.6667, 0.6667, 0.2697], ["H", 0.8333, 0.0, 0.2697], ["H", 0.6667, 0.1667, 0.2697], ["H", 0.8333, 0.5, 0.2697], ["H", 0.0, 0.8333, 0.2697], ["H", 0.0, 0.3333, 0.2697], ["O", 0.316, 0.775, 0.8345], ["Zr", 0.5276, 0.9763, 0.8127], ["Zr", 0.6289, 0.1848, 0.926], ["Sc", 0.0219, 0.6559, 0.9363], ["Sc", 0.7655, 0.1708, 0.7489], ["Sc", 0.496, 0.8571, 0.9371], ["O", 0.9967, 0.9963, 0.9611], ["Sc", 0.3142, 0.9135, 0.7559], ["O", 0.1688, 0.8362, 0.9623], ["O", 0.9002, 0.3251, 0.7814], ["O", 0.3271, 0.1033, 0.7368], ["Sc", 0.8033, 0.4747, 0.6926], ["Zr", 0.2437, 0.007, 0.9288], ["O", 0.6637, 0.0041, 0.9129], ["O", 0.854, 0.153, 0.6676], ["O", 0.0021, 0.9904, 0.6649], ["O", 0.5093, 0.3587, 0.7898], ["O", 0.3126, 0.8527, 0.7129], ["O", 0.1446, 0.1134, 0.7892], ["O", 0.1752, 0.3635, 0.9611], ["Sc", 0.6683, 0.6205, 0.8133], ["O", 0.5037, 0.5017, 0.9618], ["O", 0.6067, 0.3541, 0.9006], ["O", 0.6535, 0.4874, 0.7203], ["O", 0.1134, 0.7496, 0.7711], ["O", 0.8653, 0.3571, 0.7226], ["O", 0.5006, 0.9993, 0.6647], ["O", 0.1476, 0.8034, 0.9033], ["O", 0.4474, 0.8447, 0.7732], ["O", 0.3214, 0.1511, 0.6657], ["Sc", 0.499, 0.8591, 0.6923], ["O", 0.4875, 0.4987, 0.6645], ["O", 0.0483, 0.95, 0.7235], ["Sc", 0.1413, 0.2071, 0.8769], ["O", 0.845, 0.6557, 0.9624], ["O", 0.996, 0.4935, 0.6661], ["Sc", 0.1563, 0.1501, 0.7448], ["O", 0.5072, 0.6357, 0.7846], ["O", 0.5507, 0.1684, 0.8252], ["O", 0.351, 0.6734, 0.9619], ["O", 0.6633, 0.847, 0.9612], ["O", 0.4178, 0.719, 0.8996], ["O", 0.9911, 0.183, 0.9081], ["Sc", 0.162, 0.6694, 0.6908], ["O", 0.0765, 0.9205, 0.8357], ["Zr", 0.0022, 0.5173, 0.7559], ["Zr", 0.9747, 0.816, 0.877], ["O", 0.1527, 0.8225, 0.6641], ["O", 0.7978, 0.7852, 0.8442], ["Zr", 0.6393, 0.8263, 0.7589], ["O", 0.677, 0.9816, 0.7228], ["O", 0.8629, 0.6182, 0.904], ["O", 0.5714, 0.5902, 0.905], ["O", 0.156, 0.5185, 0.7238], ["O", 0.5079, 0.5954, 0.8455], ["O", 0.1203, 0.0239, 0.8953], ["Sc", 0.9421, 0.9727, 0.8144], ["O", 0.7714, 0.7959, 0.7243], ["O", 0.6695, 0.8333, 0.6675], ["Sc", 0.8459, 0.9996, 0.9328], ["O", 0.1162, 0.5382, 0.9121], ["Zr", 0.0027, 0.3438, 0.9326], ["Sc", 0.3558, 0.6189, 0.8193], ["O", 0.8265, 0.3221, 0.9076], ["Sc", 0.4888, 0.4195, 0.8732], ["Sc", 0.0156, 0.3285, 0.6931], ["Zr", 0.0229, 0.3487, 0.8212], ["Sc", 0.2136, 0.6718, 0.8775], ["Sc", 0.6743, 0.5197, 0.934], ["O", 0.5116, 0.0201, 0.9635], ["O", 0.3241, 0.2503, 0.8489], ["Sc", 0.2269, 0.9928, 0.6931], ["O", 0.9897, 0.492, 0.9646], ["O", 0.9798, 0.1648, 0.725], ["Sc", 0.5049, 0.3141, 0.7435], ["O", 0.8589, 0.3576, 0.8381], ["O", 0.3266, 0.3542, 0.7418], ["O", 0.0024, 0.1637, 0.8376], ["O", 0.8055, 0.6461, 0.6668], ["O", 0.3032, 0.3689, 0.8996], ["O", 0.9816, 0.6404, 0.7194], ["O", 0.023, 0.6578, 0.8537], ["Sc", 0.3701, 0.5256, 0.9303], ["O", 0.822, 0.8595, 0.8994], ["O", 0.1869, 0.4876, 0.8487], ["Zr", 0.6283, 0.7792, 0.8762], ["Sc", 0.6203, 0.6267, 0.6938], ["O", 0.1847, 0.5085, 0.7871], ["Sc", 0.9137, 0.7496, 0.7468], ["Zr", 0.3561, 0.1788, 0.8107], ["O", 0.8376, 0.5471, 0.778], ["Sc", 0.33, 0.5352, 0.7487], ["O", 0.719, 0.015, 0.7858], ["O", 0.6721, 0.3268, 0.6651], ["O", 0.6638, 0.3367, 0.9614], ["Zr", 0.8692, 0.983, 0.6973], ["O", 0.6113, 0.2087, 0.762], ["O", 0.6788, 0.4715, 0.8409], ["Sc", 0.812, 0.4515, 0.8731], ["O", 0.3338, 0.684, 0.6659], ["O", 0.8122, 0.808, 0.783], ["O", 0.1609, 0.3377, 0.6657], ["O", 0.3215, 0.9768, 0.8006], ["Sc", 0.1413, 0.7881, 0.8174], ["O", 0.4908, 0.6877, 0.7229], ["O", 0.3263, 0.1562, 0.9619], ["Sc", 0.7128, 0.3508, 0.8026], ["O", 0.4265, 0.0514, 0.9097], ["O", 0.8398, 0.1762, 0.9616], ["O", 0.5988, 0.8931, 0.8437]]}, "definitions": "The barrier for holes is the channel's valence edge less the insulator's, and that for electrons is the insulator's conduction edge less the channel's. By our own rule, the glass's valence edge passes over one filled level for every 20 anions, which in oxides usually puts it 0.2 to 0.7 eV under the highest, and with nitrogen can put it further. Its conduction edge passes over up to as many empty levels that are spread over fewer than ten atoms.", "run_times": ["r²SCAN and HSE06 on the channel's crystal (8 atoms): 8 s on 16 vCPUs (Intel Xeon).", "melt, quench and vibrations of the glass with PET-MAD, 6 runs (106 atoms): 1,448 to 1,593 s each on 4 vCPUs (AMD EPYC, Intel Xeon).", "r²SCAN relaxation of the glass in the DFT code, 6 runs (106 atoms): 140 to 406 s each on 16 vCPUs (AMD EPYC, Intel Xeon).", "levels of the glass in the DFT code, once with HSE06 and twice with dielectric-dependent PBE0, 6 runs (106 atoms): 230 to 471 s each on 16 vCPUs (AMD EPYC, Intel Xeon).", "melt and quench of the insulator on the channel with PET-MAD, 10 runs (278 atoms): 584 to 1,831 s each on 16 vCPUs (AMD EPYC, Intel Xeon).", "r²SCAN relaxation of the stack in the DFT code, 10 runs (374 atoms): 157 to 409 s each on 16 vCPUs (AMD EPYC)."]}